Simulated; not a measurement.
{"series": "Responses to fields and strains: Hf0.5Zr0.5O2 with 4 X on cation sites and 2 anion vacancies, in a cell of 32 formula units, as a (001) film at 0% strain", "what_changes": "the element X", "about": "These values are gathered from the members' own records, and the series may have further members that aren't given here. A pair of members is compared in the methods that have both. The methods disagree on it if two put it in opposite orders, each by more than any stated margin, and it's otherwise too close to tell if one is within that margin. Signs are counted likewise. A percentage is null where the mean size is within the margin. Agreement between methods doesn't show that they're right.", "quantities": [{"quantity": "the polar phase's static permittivity normal to the film", "methods_and_checks": ["DFT, for one domain at 0 K, from structures that the learned potential PET-MAD proposed. Each functional has its own relaxations. Against measurements, the static permittivity of stress-free cells in r²SCAN+rVV10 had errors of −31 to +145% (8 values) in HfO2 and its alloys and −11 to +27% (6 values) in ZrO2 and its alloys."], "members": [{"member": "Al", "note": "In PBEsol the polar cell lies 25% of the way from the pure phase to the tetragonal phase, so its piezoelectric constants can be far from an undistorted one's. Of two searches for the stress-free polar phase, before any neutral vacancy was added, the less distorted cell was kept, which lay 25% of the way to another phase or variant. The other, at 27%, was 28 meV per formula unit lower in r²SCAN+rVV10. The polar phase's ions don't respond linearly to fields of ±1 MV/cm in r²SCAN+rVV10, so its linear values may hold only for much smaller ones. The polar phase's ions don't respond linearly to strains of ±0.5% in r²SCAN+rVV10, so its linear values may hold only for much smaller ones.", "r²SCAN+rVV10": 63.1, "PBEsol": 99.3}, {"member": "Y", "r²SCAN+rVV10": 27.7, "r²SCAN": 28.0, "PBEsol": 29.5, "LDA": 28.2}, {"member": "La", "note": "In LDA the polar cell lies 26% of the way from the pure phase to the antipolar phase, so its piezoelectric constants can be far from an undistorted one's.", "r²SCAN+rVV10": 30.9, "r²SCAN": 31.5, "PBEsol": 32.8, "LDA": 35.5}, {"member": "Gd", "r²SCAN+rVV10": 27.2, "r²SCAN": 27.8, "PBEsol": 28.9, "LDA": 27.1}, {"member": "Ga", "note": "In r²SCAN the polar cell lies 25% of the way from the pure phase to the tetragonal phase, so its piezoelectric constants can be far from an undistorted one's.", "r²SCAN+rVV10": 27.0, "r²SCAN": 27.5, "PBEsol": 28.8, "LDA": 30.2}, {"member": "Sc", "note": "In LDA the polar cell lies 30% of the way from the pure phase to the tetragonal phase, so its piezoelectric constants can be far from an undistorted one's.", "r²SCAN+rVV10": 37.3, "r²SCAN": 34.2, "PBEsol": 36.7, "LDA": 36.7}], "agreement": {"margin": 0.6, "all methods": {"on_each_member's_sign": {"agree": 6, "disagree": 0}, "on_each_pair's_order": {"agree": 12, "disagree": 1, "too_close_to_tell": 2}}, "PBEsol against r²SCAN+rVV10": {"on_each_member's_sign": {"agree": 6, "disagree": 0}, "on_each_pair's_order": {"agree": 13, "disagree": 0, "too_close_to_tell": 2}, "mean_difference": 7.13, "mean_absolute_difference_as_percent_of_the_mean_size": 20.6, "mean_absolute_difference_in_changes_between_members_as_percent_of_their_mean_size": 86.3}, "r²SCAN against r²SCAN+rVV10": {"on_each_member's_sign": {"agree": 5, "disagree": 0}, "on_each_pair's_order": {"agree": 7, "disagree": 0, "too_close_to_tell": 3}, "mean_difference": -0.22, "mean_absolute_difference_as_percent_of_the_mean_size": 3.4, "mean_absolute_difference_in_changes_between_members_as_percent_of_their_mean_size": 31.7}, "LDA against r²SCAN+rVV10": {"on_each_member's_sign": {"agree": 5, "disagree": 0}, "on_each_pair's_order": {"agree": 7, "disagree": 1, "too_close_to_tell": 2}, "mean_difference": 1.52, "mean_absolute_difference_as_percent_of_the_mean_size": 6.0, "mean_absolute_difference_in_changes_between_members_as_percent_of_their_mean_size": 56.4}}}, {"quantity": "the polar phase's e33, in C/m²", "methods_and_checks": ["DFT, for one domain at 0 K, from structures that the learned potential PET-MAD proposed. Each functional has its own relaxations. Signs are for an axis along the polarisation, as counted from the fluorite structure. This quantity wasn't checked against measurements in HfO2 or ZrO2."], "members": [{"member": "Al", "note": "In PBEsol the polar cell lies 25% of the way from the pure phase to the tetragonal phase, so its piezoelectric constants can be far from an undistorted one's. Of two searches for the stress-free polar phase, before any neutral vacancy was added, the less distorted cell was kept, which lay 25% of the way to another phase or variant. The other, at 27%, was 28 meV per formula unit lower in r²SCAN+rVV10. The polar phase's ions don't respond linearly to fields of ±1 MV/cm in r²SCAN+rVV10, so its linear values may hold only for much smaller ones. The polar phase's ions don't respond linearly to strains of ±0.5% in r²SCAN+rVV10, so its linear values may hold only for much smaller ones.", "PBEsol": -7.35}, {"member": "Y", "r²SCAN": -0.61, "PBEsol": -0.65, "LDA": -0.86}, {"member": "La", "note": "In LDA the polar cell lies 26% of the way from the pure phase to the antipolar phase, so its piezoelectric constants can be far from an undistorted one's.", "r²SCAN": -0.49, "PBEsol": -0.57, "LDA": -0.62}, {"member": "Gd", "r²SCAN": -0.71, "LDA": -1.0}, {"member": "Ga", "note": "In r²SCAN the polar cell lies 25% of the way from the pure phase to the tetragonal phase, so its piezoelectric constants can be far from an undistorted one's.", "r²SCAN": -1.24, "PBEsol": -1.29, "LDA": -1.49}, {"member": "Sc", "note": "In LDA the polar cell lies 30% of the way from the pure phase to the tetragonal phase, so its piezoelectric constants can be far from an undistorted one's.", "r²SCAN": -0.57, "PBEsol": -0.6, "LDA": -0.07}]}, {"quantity": "the polar phase's d33 with its plane clamped, in pm/V", "methods_and_checks": ["DFT, for one domain at 0 K, from structures that the learned potential PET-MAD proposed. Each functional has its own relaxations. Signs are for an axis along the polarisation, as counted from the fluorite structure. This quantity wasn't checked against measurements in HfO2 or ZrO2."], "members": [{"member": "Al", "note": "In PBEsol the polar cell lies 25% of the way from the pure phase to the tetragonal phase, so its piezoelectric constants can be far from an undistorted one's. Of two searches for the stress-free polar phase, before any neutral vacancy was added, the less distorted cell was kept, which lay 25% of the way to another phase or variant. The other, at 27%, was 28 meV per formula unit lower in r²SCAN+rVV10. The polar phase's ions don't respond linearly to fields of ±1 MV/cm in r²SCAN+rVV10, so its linear values may hold only for much smaller ones. The polar phase's ions don't respond linearly to strains of ±0.5% in r²SCAN+rVV10, so its linear values may hold only for much smaller ones.", "PBEsol": -34.49}, {"member": "Y", "r²SCAN": -1.44, "PBEsol": -1.59, "LDA": -2.11}, {"member": "La", "note": "In LDA the polar cell lies 26% of the way from the pure phase to the antipolar phase, so its piezoelectric constants can be far from an undistorted one's.", "r²SCAN": -1.46, "PBEsol": -1.73, "LDA": -1.86}, {"member": "Gd", "r²SCAN": -1.76, "PBEsol": -1.92, "LDA": -2.53}, {"member": "Ga", "note": "In r²SCAN the polar cell lies 25% of the way from the pure phase to the tetragonal phase, so its piezoelectric constants can be far from an undistorted one's.", "r²SCAN": -3.28, "PBEsol": -3.56, "LDA": -3.98}, {"member": "Sc", "note": "In LDA the polar cell lies 30% of the way from the pure phase to the tetragonal phase, so its piezoelectric constants can be far from an undistorted one's.", "r²SCAN": -1.38, "PBEsol": -1.47, "LDA": -0.17}]}, {"quantity": "the tetragonal phase's static permittivity normal to the film, with its fourfold axis in the film's plane", "methods_and_checks": ["DFT, for one domain at 0 K, from structures that the learned potential PET-MAD proposed. Each functional has its own relaxations. Against measurements, the static permittivity of stress-free cells in r²SCAN+rVV10 had errors of −31 to +145% (8 values) in HfO2 and its alloys and −11 to +27% (6 values) in ZrO2 and its alloys."], "members": [{"member": "Al", "note": "In every method the tetragonal cell has distorted with the cell's own period, and only 38% of the Hf and Zr that could have eight bonds keep them. That can halve its permittivity.", "r²SCAN+rVV10": 28.6, "PBEsol": 31.0}, {"member": "Y", "note": "In every method the tetragonal cell has distorted with the cell's own period, and only 38 to 52% of the Hf and Zr that could have eight bonds keep them. That can halve its permittivity.", "r²SCAN": 32.4, "PBEsol": 33.2, "LDA": 31.4}, {"member": "La", "note": "In every method the tetragonal cell has distorted with the cell's own period, and only 24 to 38% of the Hf and Zr that could have eight bonds keep them. That can halve its permittivity.", "r²SCAN+rVV10": 30.1, "r²SCAN": 31.2, "PBEsol": 32.3, "LDA": 32.0}, {"member": "Gd", "note": "In every method the tetragonal cell has distorted with the cell's own period, and only 48 to 52% of the Hf and Zr that could have eight bonds keep them. That can halve its permittivity.", "r²SCAN+rVV10": 30.9, "r²SCAN": 32.2, "PBEsol": 32.1, "LDA": 28.5}, {"member": "Ga", "note": "In every method the tetragonal cell has distorted with the cell's own period, and only 43 to 48% of the Hf and Zr that could have eight bonds keep them. That can halve its permittivity.", "r²SCAN+rVV10": 27.9, "r²SCAN": 28.3, "PBEsol": 29.5, "LDA": 30.5}, {"member": "Sc", "note": "In r²SCAN and PBEsol the tetragonal cell has distorted with the cell's own period, and only 52 to 57% of the Hf and Zr that could have eight bonds keep them. That can halve its permittivity. The other methods are in a less distorted form.", "r²SCAN+rVV10": 66.1, "r²SCAN": 44.4, "PBEsol": 45.2, "LDA": 48.4}]}, {"quantity": "the monoclinic phase's static permittivity normal to the film, with its long axis (when stress-free) along the film's normal and its twofold axis in the film's plane", "methods_and_checks": ["DFT, for one domain at 0 K, from structures that the learned potential PET-MAD proposed. Each functional has its own relaxations. Against measurements, the static permittivity of stress-free cells in r²SCAN+rVV10 had errors of −31 to +145% (8 values) in HfO2 and its alloys and −11 to +27% (6 values) in ZrO2 and its alloys."], "members": [{"member": "Al", "r²SCAN+rVV10": 15.5, "PBEsol": 16.2}, {"member": "Y", "r²SCAN+rVV10": 15.7, "r²SCAN": 16.2, "PBEsol": 16.5, "LDA": 15.6}, {"member": "La", "r²SCAN+rVV10": 17.1, "r²SCAN": 17.6, "PBEsol": 17.7, "LDA": 16.8}, {"member": "Gd", "r²SCAN+rVV10": 15.9, "r²SCAN": 16.3, "PBEsol": 16.6, "LDA": 15.7}, {"member": "Ga", "r²SCAN+rVV10": 15.8, "PBEsol": 16.5, "LDA": 15.6}, {"member": "Sc", "r²SCAN+rVV10": 15.6, "r²SCAN": 16.0, "PBEsol": 16.3, "LDA": 15.4}], "agreement": {"margin": 0.2, "all methods": {"on_each_member's_sign": {"agree": 6, "disagree": 0}, "on_each_pair's_order": {"agree": 8, "disagree": 0, "too_close_to_tell": 7}}, "PBEsol against r²SCAN+rVV10": {"on_each_member's_sign": {"agree": 6, "disagree": 0}, "on_each_pair's_order": {"agree": 8, "disagree": 0, "too_close_to_tell": 7}, "mean_difference": 0.7, "mean_absolute_difference_as_percent_of_the_mean_size": 4.4, "mean_absolute_difference_in_changes_between_members_as_percent_of_their_mean_size": 11.1}, "LDA against r²SCAN+rVV10": {"on_each_member's_sign": {"agree": 5, "disagree": 0}, "on_each_pair's_order": {"agree": 5, "disagree": 0, "too_close_to_tell": 5}, "mean_difference": -0.2, "mean_absolute_difference_as_percent_of_the_mean_size": 1.2, "mean_absolute_difference_in_changes_between_members_as_percent_of_their_mean_size": 12.5}, "r²SCAN against r²SCAN+rVV10": {"on_each_member's_sign": {"agree": 4, "disagree": 0}, "on_each_pair's_order": {"agree": 4, "disagree": 0, "too_close_to_tell": 2}, "mean_difference": 0.45, "mean_absolute_difference_as_percent_of_the_mean_size": 2.8, "mean_absolute_difference_in_changes_between_members_as_percent_of_their_mean_size": 8.5}}}]}